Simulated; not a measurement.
{"formula": "Cs2Ce2CdS6", "space_group": "C2/m", "property": "orbital make-up of the electronic states", "method": {"name": "r²SCAN+rVV10, with Löwdin's projections of the states", "program": "our DFT code", "known_error": "In our tests on 61 crystals, our DFT code and VASP agreed within 0.05 eV on a centre and 1 point on a share nine times in ten, but another choice of orbitals often changes a share by 10 to 60% of itself, and typically moves a centre by 0.1 eV, or by 0.3 for an early metal's d and 0.7 for a metal's p."}, "notes": ["Our DFT code projects the states on free atoms' orbitals, made orthogonal by Löwdin's method, and our own script averages over energy, so counts and shares are approximate.", "A shell's centre is the mean energy of the middle 80% of its filled states, over all its element's atoms, and its marks are the means around their 10% and 90% points. Its count includes its share of the bonds, so a formally empty shell has one too.", "In our tests against measurement (in arXiv:1505.05245 and arXiv:2007.11150), r²SCAN put the d states of Zn and Cd 1.6 to 3.2 eV too high.", "Energies are from the valence-band top, and states are counted down to −12 eV, or −17 for Cs 5p, Ce 5d, Cd 4d and S 3p. A shell may have gaps between its marks, so its centre is a mean and needn't be a level. Weight in a distant band can pull a mark far out, and the centre too.", "The shares of the highest filled and the lowest empty state are means over any states that are degenerate with them. Those within 0.3 eV can differ, since a flatter band nearby can outweigh that state.", "The rest of the states lies in shells that aren't named, such as most elements' outer s, or in no orbital, as between the atoms. Most metals' empty p shells aren't projected on, so their neighbours' counts and shares take in part of that weight.", "The empty d shell of Cs isn't projected on, so the other atoms' shares take in part of that weight.", "The d shell of Ce is wide enough to take in part of the neighbours' states, so its weight in the filled states can be too high.", "These states are calculated without spin–orbit coupling, which would split Ce 4f and Cs 5p.", "The remaining notes are on the crystal's structure and ground state.", "r²SCAN leaves the 4f electron of trivalent Ce at the Fermi level, which can make an insulator a metal. A partly filled 4f shell has several states in r²SCAN, and a calculation can end in one that is up to 0.1 eV per atom above the lowest.", "The gap in r²SCAN+rVV10 is typically 20 to 30% too narrow, by our tests."], "caution": "The crystal's structure or ground state is in some doubt; see the notes after the results.", "structure": {"cell": {"a": 6.942, "b": 12.097, "c": 8.468, "beta": 105.16}, "sites": [["Cs", "4g", 0, 0.1621, 0], ["Ce", "4h", 0, 0.3339, 0.5], ["Cd", "2c", 0, 0, 0.5], ["S", "4i", 0.2774, 0, 0.3219], ["S", "8j", 0.2279, 0.1713, 0.6805]], "relaxed_in": "r²SCAN+rVV10", "starting_structure": "a calculated one from the Alexandria database"}, "values": {"filled_shells": {"Cs 5p": {"electrons_per_atom": 6.0, "centre_eV": -7.58, "lower_mark_eV": -8.0, "upper_mark_eV": -7.2}, "Ce 5d": {"electrons_per_atom": 2.1, "centre_eV": null, "lower_mark_eV": null, "upper_mark_eV": -0.8}, "Ce 4f": {"electrons_per_atom": 1.0, "centre_eV": -0.53, "lower_mark_eV": -1.4, "upper_mark_eV": -0.1}, "Cd 4d": {"electrons_per_atom": 10.0, "centre_eV": -7.16, "lower_mark_eV": -7.3, "upper_mark_eV": -7.1}, "S 3p": {"electrons_per_atom": 4.8, "centre_eV": -1.17, "lower_mark_eV": -2.5, "upper_mark_eV": -0.2}}, "shares_within_0.3_eV_of_the_valence_band_top_percent": {"S 3p": 84, "Ce 4f": 9, "Ce 5d": 2, "Cd 4d": 2, "the rest": 2}, "shares_within_0.3_eV_of_the_conduction_band_bottom_percent": {"Ce 4f": 97, "S 3p": 2, "Ce 5d": 1, "the rest": 1}, "shares_of_the_highest_filled_state_percent": {"S 3p": 81, "Ce 4f": 14, "Cd 4d": 2, "Ce 5d": 1, "the rest": 2}, "shares_of_the_lowest_empty_state_percent": {"Ce 4f": 100}}, "ground_state": {"method": "r²SCAN+rVV10", "program": "our DFT code", "energy_above_hull_meV_per_atom": 60, "magnetic_order": "none"}, "notes_on_the_results": {"notes": ["Part of Ce 5d lies far down, among the s bands, which pull its lower mark down to −11.1 eV, and can pull its centre too, which comes out at −3.03 eV, so neither is given as a value.", "The highest energy at which Cs 5p holds most of the states is −7.24 eV, with no empty range between that and the next filled states.", "The remaining notes are on the crystal's structure and ground state.", "Its Ce comes out tetravalent, with no moment, which is doubtful in a compound without N, O, F or Cl: in our tests Ce was trivalent in all 30 such compounds that had a gap and a measured structure, though most of their formulas ask for that. So the real crystal, if it exists, may have moments on Ce, and then a narrower gap or none, whatever the method's usual error."]}, "run_times": {"this_property": ["Our DFT code, r²SCAN+rVV10 single point with density of states (11 atoms, 75 k-points, 700-point k-mesh for the density of states): 42 s on 16 vCPUs (Intel Xeon)."]}}